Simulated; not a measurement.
{"title": "The residual resistivity of NiSi (MnP type) with Mg on sites of Si, 12.0 for each 100 of all its sites, which is 24% of its Si sites", "composition, at.%": {"Ni": 50.0, "Si": 38.0, "Mg": 12.0}, "the perfect crystal": "NiSi (MnP type), Pnma (62)", "series": ["The residual resistivity of NiSi (MnP type) with Mg on sites of Si", "The residual resistivity of NiSi (MnP type) with defects, about 12 for each 100 of all the crystal's sites", "The residual resistivity of silicides with Mg on sites of Si, about 12 for each 100 of all the crystal's sites"], "method": "The Kubo–Greenwood formula, summed by our own script on the levels and velocities of plane-wave PAW DFT in VASP 6.6.1, in r²SCAN, PBEsol and LDA, all on structures that PBEsol relaxed at 400 eV on 2×2×2 k-points. Each method has one self-consistent run on each cell, on 8 other inequivalent k-points, at 400 eV, with a Gaussian smearing of 0.1 eV and the PBE PAW datasets Mg, Si and Ni. These cells have no spin, since PBEsol, begun with parallel moments, had kept none over 0.15 μB by the end of its relaxation, though its iterations can lose weak ones. A periodic cell conducts perfectly by itself, so each one's conductivity, as a mean over directions, was summed with an added scattering rate η of 0.1 to 0.5 eV (a Lorentzian's half width), and fitted to 1/(ρ + aη) + cη. The result is the cells' mean ρ, and the extrapolation is our own. The atoms are at rest, so it leaves out phonons, as well as grain boundaries, surfaces, spin–orbit coupling and localisation beyond the cell.", "structures found by": "Three supercells of different shapes each had 96 Ni and 96 Si sites. In each, 23 random Si atoms were replaced by Mg. Each cell was shaken and relaxed on the learned potential PET-MAD, and PBEsol then relaxed its atoms and its cell. The disorder is frozen in, and wasn't annealed. We didn't calculate whether the crystal would hold so much, or would hold it in this form, so a real film may instead have other defects, clusters or a second phase.", "our tests": "We compared about 680 of our results with about 3 defects for each 100 sites, in PBEsol, with the dilute limit by another method and program, which they needn't match exactly. In hosts with ample carriers, about 530 defects with no spin gave a median of 0.99 times that limit, with four fifths between 0.78 and 1.22 times, and all between 0.3 and 2.5. Another 70 weak scatterers, whose limit is under 5 µΩ·cm, gave 0.8 to 2.3 times, and 34 that were run with spin 0.2 to 1.9. In semimetals and other hosts with few carriers, 46 gave 0.1 to 3.3 times. That leaves out the cases that we call unresolved and ten whose guests lay in another place, and no larger amount was compared. The functionals share these errors, so their spread is no bound on them.", "lab check": "This method narrowly passed its lab check on crystals. r²SCAN (or PBEsol, for three with moments) was off by a factor of 1.32 on average, where our limit for passing is 1.35, against the measured residual resistivities of 21 crystals with 2 to 26% of vacancies or solutes. It gave 0.6 to 1.3 times the measured value, but 3.5 times for one nitride whose perfect crystal is unstable. It put in the right order all ten pairs that differ only in amount, and whose measured values differ by over 20%. None had interstitials or exchanged atoms, and none was of NiAl, TiN, Ru, Mo, Rh or Ir.", "doubts": ["Some of these results are doubtful; see the notes after them."], "results": {"r²SCAN": {"the residual resistivity, in µΩ·cm": 110, "the same from each cell alone, µΩ·cm": [113, 129, 88.6], "the same from η of 0.2 to 0.6 eV, µΩ·cm": 117, "the same for the perfect crystal, which should give zero, µΩ·cm": 0.9, "states at the Fermi level, per eV and atom": 0.3, "the perfect crystal's states there": 0.26}, "PBEsol": {"the residual resistivity, in µΩ·cm": 103, "the same from each cell alone, µΩ·cm": [107, 118, 83.6], "the same from η of 0.2 to 0.6 eV, µΩ·cm": 109, "the same for the perfect crystal, which should give zero, µΩ·cm": 1.0, "states at the Fermi level, per eV and atom": 0.32, "the perfect crystal's states there": 0.27}, "LDA": {"the residual resistivity, in µΩ·cm": 101, "the same from each cell alone, µΩ·cm": [105, 115, 82.4], "the same from η of 0.2 to 0.6 eV, µΩ·cm": 107, "the same for the perfect crystal, which should give zero, µΩ·cm": 0.9, "states at the Fermi level, per eV and atom": 0.32, "the perfect crystal's states there": 0.27}}, "the methods' range, as % of their mean": 9, "the resistivity over the number of defects for each 100 of all the sites, µΩ·cm": {"r²SCAN": 9.2, "PBEsol": 8.6, "LDA": 8.4}, "each element's rough share of the states at the Fermi level within the atoms' spheres, in r²SCAN, %": {"Ni": 85, "Si": 13, "Mg": 2}, "the relaxed cells, in PBEsol": {"density, g/cm³": 5.75, "the perfect crystal's density, g/cm³": 6.09, "swelling over the perfect crystal with as many sites, % by volume (unsure by 0.5 points or more)": 4.7, "the largest principal strain of any cell against the perfect crystal, at equal volumes, % (unsure by up to 2 points)": 4.6, "rms move of the atoms from their sites, Å": 0.28, "shortest and typical distance from an atom of the first element to the nearest of the second, Å": {"Mg–Mg": [2.75, 2.99], "Mg–Si": [2.56, 2.76], "Mg–Ni": [2.33, 2.44], "Si–Si": [2.47, 2.66], "Si–Ni": [2.15, 2.24], "Ni–Ni": [2.37, 2.53]}}, "the first cell": {"vectors, Å": [[-0.027, 6.449, -11.252], [-10.795, -6.462, -5.659], [-10.851, 6.546, 5.659]], "atoms, Å": [["Mg", -12.7, 0.63, -3.64], ["Mg", -15.42, 0.94, 0.61], ["Mg", -14.51, 8.93, -7.97], ["Mg", -12.47, 4.03, -9.03], ["Mg", -12.32, 3.95, 2.08], ["Mg", -9.4, 0.68, -10.97], ["Mg", -6.31, 2.52, -6.23], ["Mg", -9.14, 2.37, -2.05], ["Mg", -6.43, 2.39, -0.93], ["Mg", -9.5, 9.04, -8.24], ["Mg", -6.57, 5.54, -6.11], ["Mg", -9.83, 4.06, -4.71], ["Mg", -8.88, 5.68, 3.5], ["Mg", -9.29, 8.91, -2.22], ["Mg", -17.28, 2.48, -6.13], ["Mg", -17.61, 6.02, -5.79], ["Mg", -3.74, 2.31, -2.22], ["Mg", -11.84, -3.96, -6.47], ["Mg", -14.53, 2.51, -13.49], ["Mg", -11.84, 2.4, -11.89], ["Mg", -11.69, -0.93, -6.34], ["Mg", -14.67, 2.6, -7.79], ["Mg", -17.43, 3.93, -3.12], ["Si", -15.12, 0.69, -5.28], ["Si", -14.62, 2.44, -2.18], ["Si", -11.87, 2.44, -1.12], ["Si", -11.93, 8.96, -6.27], ["Si", -12.49, 7.24, -8.96], ["Si", -15.15, 4.01, -10.86], ["Si", -14.57, 5.74, -8.12], ["Si", -11.78, 5.64, -5.9], ["Si", -15.4, 4.24, -5.08], ["Si", -14.4, 5.75, -2.27], ["Si", -11.92, 5.75, -0.23], ["Si", -12.6, 4.19, -3.25], ["Si", -14.96, 3.73, 0.77], ["Si", -3.65, -1.09, -2.59], ["Si", -11.81, 12.25, -5.86], ["Si", -15.19, 7.34, -5.38], ["Si", -3.7, 2.44, -7.97], ["Si", -11.81, 9.03, -0.44], ["Si", -12.67, 7.49, -3.13], ["Si", -9.71, -2.43, -5.33], ["Si", -9.12, -0.75, -2.45], ["Si", -6.34, 5.44, -11.5], ["Si", -7.34, -2.26, -3.26], ["Si", -9.1, 2.52, -8.13], ["Si", -7.16, 0.73, -8.83], ["Si", -10.02, 1.05, -4.98], ["Si", -6.83, 0.8, -3.29], ["Si", -9.33, 0.61, 0.34], ["Si", -6.32, 8.8, -6.15], ["Si", -7.28, 7.31, -8.92], ["Si", -9.9, 3.99, -10.72], ["Si", -9.05, 5.67, -7.78], ["Si", -6.95, 4.02, -8.63], ["Si", -9.25, 5.85, -2.45], ["Si", -6.42, 5.68, -0.32], ["Si", -7.25, 4.19, -3.34], ["Si", -9.91, 4.1, 0.39], ["Si", -17.34, 5.65, -11.67], ["Si", -7.05, 3.9, 2.32], ["Si", -9.9, 7.48, -5.26], ["Si", -7.04, 7.36, -3.12], ["Si", -9.75, 7.33, 0.44], ["Si", -19.96, 2.21, -2.3], ["Si", -17.2, 2.68, -0.39], ["Si", -18.0, 0.98, -3.37], ["Si", -9.78, 10.34, -5.27], ["Si", -19.82, 5.75, -7.98], ["Si", -18.0, 3.97, -8.63], ["Si", -4.48, 0.96, -5.05], ["Si", -1.75, 0.61, -3.28], ["Si", -4.29, 0.83, 0.35], ["Si", -12.55, 0.89, -14.61], ["Si", -4.41, 4.0, -10.81], ["Si", -3.65, 5.78, -8.13], ["Si", -11.75, -0.59, -11.58], ["Si", -1.7, 4.04, -8.86], ["Si", -4.27, 4.1, -5.19], ["Si", -14.4, -0.67, -8.05], ["Si", -12.47, -2.39, -8.77], ["Si", -4.67, 3.87, 0.37], ["Si", -14.67, -0.79, -2.45], ["Si", -11.82, 5.74, -11.39], ["Si", -12.5, -2.32, -3.24], ["Si", -15.32, 0.75, -10.94], ["Si", -12.01, 2.66, -5.91], ["Si", -12.56, 1.04, -8.79], ["Si", -9.83, -5.69, -5.19], ["Si", -9.52, 2.64, -13.55], ["Si", -6.31, 2.4, -11.8], ["Si", -17.84, 7.16, -9.19], ["Si", -10.03, -2.38, -10.66], ["Si", -9.27, -0.46, -7.79], ["Si", -6.66, -0.5, -6.12], ["Ni", -16.34, 0.81, -1.75], ["Ni", -13.78, 2.72, -4.56], ["Ni", -11.19, 2.43, -3.53], ["Ni", -13.52, 0.66, -1.18], ["Ni", -16.26, 7.23, -7.52], ["Ni", -13.29, 2.19, 0.7], ["Ni", -10.86, 2.0, 0.96], ["Ni", -13.37, 7.11, -6.68], ["Ni", -16.24, 4.48, -7.24], ["Ni", -13.73, 5.77, -10.23], ["Ni", -10.61, 5.85, -9.46], ["Ni", -13.58, 4.46, -6.51], ["Ni", -16.01, 4.54, -1.12], ["Ni", -13.59, 5.84, -4.44], ["Ni", -11.04, 6.07, -3.81], ["Ni", -13.5, 4.1, -1.01], ["Ni", -5.47, 4.12, -13.04], ["Ni", -13.85, 5.8, 0.91], ["Ni", -10.74, 5.84, 1.75], ["Ni", -13.46, 10.74, -6.55], ["Ni", -5.18, 0.66, -7.33], ["Ni", -13.63, 8.98, -4.59], ["Ni", -11.08, 8.96, -3.99], ["Ni", -13.53, 7.46, -0.98], ["Ni", -10.83, 4.39, -12.97], ["Ni", -8.25, -0.58, -4.58], ["Ni", -5.5, -1.04, -4.07], ["Ni", -8.13, 4.05, -12.31], ["Ni", -10.81, 1.24, -7.27], ["Ni", -7.95, 2.65, -10.15], ["Ni", -5.4, 2.25, -9.53], ["Ni", -8.31, 1.08, -6.59], ["Ni", -10.86, 0.53, -1.72], ["Ni", -8.05, 2.27, -4.44], ["Ni", -5.5, 2.69, -3.85], ["Ni", -7.78, 0.34, -1.14], ["Ni", -10.88, 7.12, -7.34], ["Ni", -8.2, 2.56, 0.85], ["Ni", -5.54, 2.21, 1.63], ["Ni", -8.15, 7.49, -6.75], ["Ni", -10.78, 4.08, -7.22], ["Ni", -8.08, 5.38, -10.05], ["Ni", -5.47, 5.78, -9.49], ["Ni", -8.29, 3.88, -6.65], ["Ni", -10.91, 4.43, -1.78], ["Ni", -8.27, 6.07, -4.46], ["Ni", -5.37, 5.64, -3.89], ["Ni", -8.15, 4.44, -1.11], ["Ni", -10.93, 10.79, -7.19], ["Ni", -8.13, 5.57, 1.12], ["Ni", -16.4, -0.72, -3.87], ["Ni", -7.93, 10.26, -6.6], ["Ni", -10.99, 7.22, -1.61], ["Ni", -8.07, 8.83, -4.56], ["Ni", -16.36, 2.51, -9.62], ["Ni", -8.09, 7.06, -0.99], ["Ni", -10.83, 7.11, 3.88], ["Ni", -19.25, 2.62, -4.47], ["Ni", -16.05, 2.1, -3.87], ["Ni", -18.74, 1.07, -0.78], ["Ni", -10.85, -2.16, -12.9], ["Ni", -19.04, 5.52, -10.2], ["Ni", -16.42, 5.38, -9.51], ["Ni", -19.12, 4.24, -6.5], ["Ni", -5.26, 0.28, -1.78], ["Ni", -2.65, 2.45, -4.57], ["Ni", -0.14, 2.21, -3.83], ["Ni", -2.68, 0.35, -1.14], ["Ni", -5.42, 7.18, -7.46], ["Ni", -13.57, -3.88, -4.65], ["Ni", -10.89, -3.92, -3.99], ["Ni", -13.49, 0.57, -12.33], ["Ni", -5.03, 4.17, -7.53], ["Ni", -2.74, 5.62, -10.17], ["Ni", -21.57, 5.49, -9.53], ["Ni", -2.59, 4.17, -6.71], ["Ni", -5.43, 4.41, -1.82], ["Ni", -13.52, -0.69, -10.15], ["Ni", -11.01, -0.59, -9.38], ["Ni", -13.71, -2.24, -6.73], ["Ni", -16.3, 4.2, -13.0], ["Ni", -13.89, -1.19, -4.62], ["Ni", -10.73, -0.96, -3.97], ["Ni", -13.45, 4.43, -12.29], ["Ni", -16.14, 0.57, -7.4], ["Ni", -13.76, 2.21, -10.32], ["Ni", -10.76, 2.26, -9.53], ["Ni", -13.37, 0.84, -6.59], ["Ni", -10.71, 0.61, -13.3], ["Ni", -8.29, -4.06, -4.39], ["Ni", -16.69, 2.73, 1.88], ["Ni", -7.95, 1.27, -12.94], ["Ni", -10.24, -2.43, -7.9], ["Ni", -8.38, -1.23, -9.64], ["Ni", -16.09, 6.03, -3.77], ["Ni", -7.99, -2.41, -6.69]]}, "notes_on_the_results": {"doubts": ["A cell changed its shape by 5%, which a film's surroundings might not allow."]}, "run_times": ["relaxations with the learned potential PET-MAD, and not DFT, 4 runs (192 atoms): 35 to 121 s each on 4 vCPUs (AMD EPYC).", "PBEsol test for moments, in VASP, 4 runs (192 atoms): 892 to 1,772 s each on 32 vCPUs (AMD EPYC).", "PBEsol relaxation, in VASP, 5 runs (192 atoms): 1,299 to 3,340 s each on 32 vCPUs (AMD EPYC, Intel Xeon).", "r²SCAN single point with optical matrix elements, in VASP, 6 runs (192 atoms): 1,381 to 3,050 s each on 32 vCPUs (AMD EPYC, Intel Xeon).", "PBEsol single point with optical matrix elements, in VASP, 6 runs (192 atoms): 1,155 to 1,924 s each on 32 vCPUs (AMD EPYC).", "LDA single point with optical matrix elements, in VASP, 6 runs (192 atoms): 884 to 3,183 s each on 32 vCPUs (AMD EPYC, Intel Xeon)."]}